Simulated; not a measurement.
{"formula": "BaIrO4", "space_group": "P-1", "property": "infrared spectrum", "method": {"name": "r²SCAN, from the harmonic vibrations at Γ and the Born charges, with those charges from Berry phases, and with the electronic permittivity in HSE06", "program": "dft", "known_error": "In our tests of r²SCAN on 200 measured infrared and Raman lines of 41 crystals, half of the frequencies were within 1.6% and nine in ten within 7%, soft ones worst, but no intensity was compared with a measurement; none of those tests was on a magnet."}, "notes": ["In our tests HSE06's electronic permittivity was 5% below the measured one in MnO, and 7 to 25% below PBEsol+U's in four oxides.", "By symmetry, the optical modes are 18Ag, seen in Raman spectra alone; and 15Au, seen in infrared spectra alone.", "Only a few kinds of bond are examined in naming a mode's motion, so it may also stretch others.", "The lines are at their harmonic, transverse frequencies, and a negative one is imaginary. Stability away from Γ wasn't calculated. Intensities are areas, averaged over directions and for a mole of the formula as it's written. A relative one has the largest as 100, and is null where symmetry forbids the line. Only the main shares of the kinetic energy are given.", "The values leave out spin–orbit coupling.", "The remaining notes are on the crystal's structure and ground state.", "The magnetic orders were compared without spin–orbit coupling, which is strong on Ir, and can change which is lowest.", "r²SCAN can choose the wrong magnetic order, or give one to a crystal that really has none."], "caution": "Some of these results are doubtful; see the notes after them.", "structure": {"cell": {"a": 5.677, "b": 6.207, "c": 6.346, "alpha": 102.33, "beta": 109.86, "gamma": 100.52}, "sites": [["Ba", "2i", 0.1447, 0.2479, 0.3365], ["Ir", "2i", 0.4966, 0.2516, 0.9962], ["O", "2i", 0.2091, 0.139, 0.7269], ["O", "2i", 0.3077, 0.9627, 0.0667], ["O", "2i", 0.3224, 0.6602, 0.6849], ["O", "2i", 0.3229, 0.5075, 0.0783]], "relaxed_in": "r²SCAN", "starting_structure": "a calculated one from the Alexandria database"}, "values": {"infrared_active_lines": 15, "strongest_line_cm-1": null, "as_calculated_for_the_unstable_structure": {"strongest_line_cm-1": 554, "its_intensity_km_per_mol": 1199, "total_intensity_km_per_mol": 4543, "highest_polar_longitudinal_frequency_cm-1": 816, "lines": [{"frequency_cm-1": -47, "symmetry": "Au", "relative_intensity": 50, "raman_active": false, "kinetic_energy": "O 46%, Ir 35%, Ba 19%"}, {"frequency_cm-1": 68, "symmetry": "Ag", "relative_intensity": null, "raman_active": true, "kinetic_energy": "Ba 85%"}, {"frequency_cm-1": 88, "symmetry": "Ag", "relative_intensity": null, "raman_active": true, "kinetic_energy": "O 50%, Ba 41%"}, {"frequency_cm-1": 94, "symmetry": "Au", "relative_intensity": 10, "raman_active": false, "kinetic_energy": "Ba 62%, Ir 21%, O 17%"}, {"frequency_cm-1": 108, "symmetry": "Ag", "relative_intensity": null, "raman_active": true, "kinetic_energy": "Ba 87%"}, {"frequency_cm-1": 110, "symmetry": "Au", "relative_intensity": 11, "raman_active": false, "kinetic_energy": "Ba 51%, O 33%, Ir 17%"}, {"frequency_cm-1": 122, "symmetry": "Ag", "relative_intensity": null, "raman_active": true, "kinetic_energy": "Ba 65%, O 32%"}, {"frequency_cm-1": 129, "symmetry": "Au", "relative_intensity": 25, "raman_active": false, "kinetic_energy": "Ba 50%, O 30%, Ir 20%"}, {"frequency_cm-1": 149, "symmetry": "Ag", "relative_intensity": null, "raman_active": true, "kinetic_energy": "Ir 55%, O 41%"}, {"frequency_cm-1": 156, "symmetry": "Ag", "relative_intensity": null, "raman_active": true, "kinetic_energy": "Ir 73%"}, {"frequency_cm-1": 179, "symmetry": "Au", "relative_intensity": 10, "raman_active": false, "kinetic_energy": "O 82%"}, {"frequency_cm-1": 225, "symmetry": "Ag", "relative_intensity": null, "raman_active": true, "kinetic_energy": "O 72%, Ir 28%"}, {"frequency_cm-1": 251, "symmetry": "Au", "relative_intensity": 11, "raman_active": false, "kinetic_energy": "O 97%"}, {"frequency_cm-1": 252, "symmetry": "Ag", "relative_intensity": null, "raman_active": true, "kinetic_energy": "O 55%, Ir 44%"}, {"frequency_cm-1": 280, "symmetry": "Ag", "relative_intensity": null, "raman_active": true, "kinetic_energy": "O 54%, Ir 45%"}, {"frequency_cm-1": 296, "symmetry": "Au", "relative_intensity": 18, "raman_active": false, "kinetic_energy": "O 92%"}, {"frequency_cm-1": 302, "symmetry": "Ag", "relative_intensity": null, "raman_active": true, "kinetic_energy": "O 86%"}, {"frequency_cm-1": 361, "symmetry": "Ag", "relative_intensity": null, "raman_active": true, "kinetic_energy": "O 100%"}, {"frequency_cm-1": 378, "symmetry": "Au", "relative_intensity": 6, "raman_active": false, "kinetic_energy": "O 90%"}, {"frequency_cm-1": 401, "symmetry": "Au", "relative_intensity": 8, "raman_active": false, "kinetic_energy": "O 97%", "motion": "stretches Ir–O"}, {"frequency_cm-1": 404, "symmetry": "Ag", "relative_intensity": null, "raman_active": true, "kinetic_energy": "O 100%"}, {"frequency_cm-1": 432, "symmetry": "Au", "relative_intensity": 2, "raman_active": false, "kinetic_energy": "O 98%"}, {"frequency_cm-1": 447, "symmetry": "Ag", "relative_intensity": null, "raman_active": true, "kinetic_energy": "O 100%", "motion": "stretches Ir–O"}, {"frequency_cm-1": 496, "symmetry": "Ag", "relative_intensity": null, "raman_active": true, "kinetic_energy": "O 100%", "motion": "stretches Ir–O"}, {"frequency_cm-1": 500, "symmetry": "Au", "relative_intensity": 4, "raman_active": false, "kinetic_energy": "O 95%", "motion": "stretches Ir–O"}, {"frequency_cm-1": 554, "symmetry": "Au", "relative_intensity": 100, "raman_active": false, "kinetic_energy": "O 97%", "motion": "stretches Ir–O"}, {"frequency_cm-1": 591, "symmetry": "Ag", "relative_intensity": null, "raman_active": true, "kinetic_energy": "O 98%", "motion": "stretches Ir–O"}, {"frequency_cm-1": 629, "symmetry": "Ag", "relative_intensity": null, "raman_active": true, "kinetic_energy": "O 96%", "motion": "stretches Ir–O"}, {"frequency_cm-1": 679, "symmetry": "Au", "relative_intensity": 31, "raman_active": false, "kinetic_energy": "O 91%", "motion": "stretches Ir–O"}, {"frequency_cm-1": 698, "symmetry": "Ag", "relative_intensity": null, "raman_active": true, "kinetic_energy": "O 90%", "motion": "stretches Ir–O"}, {"frequency_cm-1": 703, "symmetry": "Au", "relative_intensity": 68, "raman_active": false, "kinetic_energy": "O 90%", "motion": "stretches Ir–O"}, {"frequency_cm-1": 757, "symmetry": "Au", "relative_intensity": 23, "raman_active": false, "kinetic_energy": "O 97%", "motion": "stretches Ir–O"}, {"frequency_cm-1": 789, "symmetry": "Ag", "relative_intensity": null, "raman_active": true, "kinetic_energy": "O 99%", "motion": "stretches Ir–O"}]}}, "ground_state": {"method": "r²SCAN", "program": "dft", "energy_above_hull_meV_per_atom": 71, "magnetic_order": "antiferromagnetic", "kind_of_order_is_decided_in_this_method": false}, "notes_on_the_results": {"notes": ["No line or strength counts as a value, since the structure is unstable.", "The Born charges, as means over directions and each element's atoms, are 3.05 for Ba, 4.66 for Ir and −1.93 for O. A line's dipole needn't follow from the mean Born charges, since their principal values run from 1.73 to 8.06 for Ir and from −4.25 to −0.59 for O.", "An imaginary frequency means that in r²SCAN the crystal would distort along that vibration. Moving the atoms along the vibration at 47i cm⁻¹ would lower the space group to P1.", "The remaining notes are on the crystal's structure and ground state.", "The crystal's relaxation began in space group C2/c with 12 atoms in the primitive cell, and didn't keep that symmetry.", "The magnetic order is undecided, since the lowest states are too close to rank with confidence.", "Without a U, the gap in r²SCAN of a compound with moments on an open d shell can be several times too narrow."]}, "run_times": {"this_property": ["r²SCAN finite-difference Γ-point phonons with their ground state (24 atoms, 120 k-points, spin-polarised): 26 min on 16 vCPUs (AMD EPYC).", "r²SCAN single point with Berry-phase polarisation, 37 runs (24 atoms, 120 k-points, spin-polarised): 21 s to 3.2 min each on 16 vCPUs, summing to 48 min.", "HSE06 single point (24 atoms, 24 k-points, spin-polarised): 58 s on 16 vCPUs (AMD EPYC).", "HSE06 DFPT permittivity and Born charges with their ground state (24 atoms, 24 k-points, further k-points of its own for the field's response, spin-polarised): 8.3 min on 32 vCPUs (AMD EPYC).", "Together these used 24 vCPU-hours."]}}